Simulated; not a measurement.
{"formula": "K4CdAsP", "space_group": "R3m", "property": "effective masses", "method": {"name": "r²SCAN+rVV10 without spin–orbit coupling or phonons, as the bare bands' conductivity masses, averaged over each edge's carriers at 300 K", "program": "The DFT code and BoltzTraP2 26.3.1", "known_error": "We have no test on bands as narrow as its holes', whose masses depend strongly on the functional, and whose real carriers often hop as small polarons, while in our tests the electrons' masses of 12 semiconductors were 8% off HSE06's."}, "notes": ["A carrier's mass is the harmonic mean over directions.", "The distance to the next band is the least at one k-point, among the states within 0.1 eV of the edge.", "Coordinates of k are in the reciprocal axes of the conventional cell."], "caution": "The crystal's structure or ground state is in some doubt; see the notes after the results.", "values": {"electron_mass_mₑ": 0.28, "electron_masses_by_direction_mₑ": {"in the ab plane": 0.31, "along c": 0.24}, "electron_density_of_states_mass_mₑ": 0.28, "effective_density_of_conduction_states_at_300_K_per_cm3": 3.6e+18, "conduction_bottom_at": "Γ", "distance_to_the_next_conduction_band_eV": 1.97, "hole_mass_mₑ": 3.5, "hole_masses_by_direction_mₑ": {"in the ab plane": 2.6, "along c": 11}, "hole_density_of_states_mass_mₑ": 8.1, "effective_density_of_valence_states_at_300_K_per_cm3": 5.8e+20, "valence_top_at": "zone-boundary point k = (0, 0.5, 1)", "distance_to_the_next_valence_band_eV": 0.0}, "structure": {"cell": {"a": 5.69, "c": 27.307}, "sites": [["K", "3a", 0, 0, 0], ["K", "3a", 0, 0, 0.1814], ["K", "3a", 0, 0, 0.3979], ["K", "3a", 0, 0, 0.5841], ["Cd", "3a", 0, 0, 0.7894], ["As", "3a", 0, 0, 0.88], ["P", "3a", 0, 0, 0.7019]], "relaxed_in": "r²SCAN+rVV10", "starting_structure": "a calculated one from the Open Quantum Materials Database"}, "ground_state": {"method": "r²SCAN+rVV10", "program": "dft", "energy_above_hull_meV_per_atom": 0, "magnetic_order": "none"}, "notes_on_the_results": {"notes": ["The remaining notes are on the crystal's structure and ground state.", "At its size, the gap in r²SCAN+rVV10 is typically 20 to 40% too narrow, by our tests, and can be under half the real one."]}, "run_times": {"this_property": ["r²SCAN+rVV10 single point with band energies, 2 runs (7 atoms, 32 k-points): 14 s (bands at 32 k-points) and 19 s (bands at 31 k-points) on 4 vCPUs (Intel Xeon).", "r²SCAN+rVV10 single point with band energies, 4 runs (7 atoms, 32 k-points): from 14 s (bands at 196 k-points) to 20 s (bands at 320 k-points) on 16 vCPUs (Intel Xeon), summing to 62 s.", "BoltzTraP2, band interpolation and Boltzmann transport (7 atoms, 3 bands, 476 irreducible k-points): 15 s on 4 vCPUs (AMD EPYC).", "Together these used 20 vCPU-minutes."]}}